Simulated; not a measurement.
{"guest": "Ir", "face": "Cu(110)", "about": "Ir in place of Cu, from the face inwards. That bears on whether it gathers at the face of a growing film of Cu, or is buried in it.", "method": "Plane-wave PAW DFT in VASP 6.6.1, with its usual datasets at 450 eV. rev-vdW-DF2 made the structures, from the proposals of the learned potential PET-MAD. RPBE, BEEF-vdW and r²SCAN+rVV10 are single points on those, with all lengths scaled to each one's own lattice. The face is an ideal one, in a small cell with no other defect, and energies are electronic unless they say otherwise. The slab is Cu54, 10.1 Å thick with its lowest 18 atoms held, in a cell of 0.55 nm² by 23.7 Å. Its k-mesh is 3×3 for structures and 7×7 for energies, which are extrapolated from a Gaussian smearing of 0.2 eV, and have a dipole correction. The slab's runs have no spin, and each state was tested for a magnet from one start in rev-vdW-DF2. Against rev-vdW-DF2's, lengths are +2.0% in RPBE, +1.6% in BEEF-vdW, -1.0% in r²SCAN+rVV10. The guest is counted from solid Ir, and the atom that it replaces from solid Cu.", "search": "One Cu atom was replaced in each of 4 of its planes. At each site, PET-MAD relaxed 32 starts up to 1.5 Å off the site, and DFT the lowest one or two that stayed within 2.4 Å of it and left the other atoms on theirs. Any structure in which whole planes of the film had slid was set aside, even if lower, since these values are for the unfaulted film. The guest may be lower between the atoms, on top of the face, or where a neighbour has filled the site, none of which is sought here, and nor is any barrier.", "known_errors": ["Our check against measurements, mostly quoted ones, had only lone atoms in pure metals, with no halogen and only two on a lattice site. It added the interstitials' zero-point energies. For the deepest H's energy against the enthalpy of solution in the bulk, in 14 cases (H), rev-vdW-DF2 was off by a mean 0.11 eV (24% of their mean size), and by 21% in the changes between them, which met our mark. The first figure is 42% in RPBE, 52% in BEEF-vdW and 23% in r²SCAN+rVV10. For the face's state against the deepest, beside the enthalpy of segregation, in 15 cases (C, S, Si and H), rev-vdW-DF2 was off by a mean 0.29 eV (23% of their mean size), and by 56% in the changes between them, which missed our mark. The first figure is 25% in RPBE, 25% in BEEF-vdW and 30% in r²SCAN+rVV10. Those on a lattice site were off by 0.70 eV (50%) and 0.75 eV (79%), against measurements that we had marked beforehand as weak.", "In random samples, the differences between a case's states and tops moved by a mean 0.01 eV (1% of their mean size) and at most 0.10 eV, in 174 cases, with two more k-points each way in rev-vdW-DF2. Lone atoms' formation energies then moved by a mean 0.01 eV (1% of their mean size) and at most 0.14 eV, in 171 cases. The Bader charges' grid wasn't tested.", "Our DFT code, a second code with its own datasets, differed on the energies between states and tops by a mean 0.02 eV (1% of their mean size) and at most 0.14 eV, in 122 cases, and in r²SCAN+rVV10 by a mean 0.02 eV (1% of their mean size) and at most 0.15 eV, in 122 cases. It didn't repeat the formation energies.", "On lattice sites, a larger slab moved those differences in rev-vdW-DF2 by a mean 0.11 eV (13% of their mean size) and at most 0.53 eV, in 18 cases, and the formation energies by a mean 0.09 eV (5% of their mean size) and at most 0.59 eV, in 20 cases.", "Between the atoms, a larger slab moved those differences in rev-vdW-DF2 by a mean 0.08 eV (4% of their mean size) and at most 0.37 eV, in 9 cases, and the formation energies by a mean 0.05 eV (4% of their mean size) and at most 0.20 eV, in 9 cases.", "With three times the starts, on the same potential, 1 of 119 states and 1 of 15 tops were new or over 0.05 eV lower."], "sites": [{"site_under_the_outermost_atoms_Å": 0.0, "the_guest_lies": "in the site", "formation_energy_eV": {"rev-vdW-DF2": 1.27, "RPBE": 1.14, "BEEF-vdW": 1.16, "r²SCAN+rVV10": 1.15, "range": "0.13 eV, 11% of their mean size", "signs": "agree"}, "energy_over_that_at_3.7_Å_eV": {"rev-vdW-DF2": 1.03, "RPBE": 0.94, "BEEF-vdW": 0.97, "r²SCAN+rVV10": 0.97, "range": "0.09 eV, 9% of their mean size", "signs": "agree"}, "in_rev-vdW-DF2": {"move_off_the_site_Å": 0.01, "height_over_the_clean_face's_outermost_atoms_Å": 0.01, "nearest_neighbours_Å": {"Cu": [2.5, 2.52, 2.52, 2.52, 2.52, 2.55, 2.55]}, "bader_charge_e": -0.5, "largest_move_of_a_film_atom_Å": 0.06, "it_and_its_neighbours_Å": "Ir 0.00 0.00 0.01; Cu 0.00 0.00 -2.50; Cu 1.29 1.82 -1.17; Cu -1.29 -1.82 -1.17; Cu 2.15 -0.61 -1.16; Cu -2.15 0.61 -1.16; Cu 0.85 -2.41 0.06; Cu -0.85 2.41 0.06"}}, {"site_under_the_outermost_atoms_Å": 1.2, "the_guest_lies": "in the site", "formation_energy_eV": {"rev-vdW-DF2": 0.33, "RPBE": 0.27, "BEEF-vdW": 0.31, "r²SCAN+rVV10": 0.24, "range": "0.09 eV, 31% of their mean size", "signs": "agree"}, "energy_over_that_at_3.7_Å_eV": {"rev-vdW-DF2": 0.1, "RPBE": 0.08, "BEEF-vdW": 0.11, "r²SCAN+rVV10": 0.06, "range": "0.05 eV, of values near zero", "signs": "agree"}, "in_rev-vdW-DF2": {"move_off_the_site_Å": 0.03, "height_over_the_clean_face's_outermost_atoms_Å": -1.13, "nearest_neighbours_Å": {"Cu": [2.53, 2.53, 2.53, 2.53, 2.57, 2.57, 2.6, 2.6, 2.6, 2.6, 2.62]}, "bader_charge_e": -0.55, "largest_move_of_a_film_atom_Å": 0.06, "it_and_its_neighbours_Å": "Ir 0.00 0.00 -1.13; Cu 1.30 1.83 0.05; Cu -1.30 -1.83 0.05; Cu -2.16 0.60 0.05; Cu 2.16 -0.61 0.05; Cu 0.85 -2.42 -1.12; Cu -0.86 2.42 -1.12; Cu 1.28 1.82 -2.47; Cu -1.29 -1.82 -2.47; Cu 2.15 -0.61 -2.47; Cu -2.15 0.61 -2.47; Cu 0.00 0.00 -3.75"}}, {"site_under_the_outermost_atoms_Å": 2.5, "the_guest_lies": "in the site", "formation_energy_eV": {"rev-vdW-DF2": 0.48, "RPBE": 0.41, "BEEF-vdW": 0.42, "r²SCAN+rVV10": 0.44, "range": "0.07 eV, 16% of their mean size", "signs": "agree"}, "energy_over_that_at_3.7_Å_eV": {"rev-vdW-DF2": 0.25, "RPBE": 0.22, "BEEF-vdW": 0.23, "r²SCAN+rVV10": 0.26, "range": "0.04 eV, 17% of their mean size", "signs": "agree"}, "in_rev-vdW-DF2": {"move_off_the_site_Å": 0.04, "height_over_the_clean_face's_outermost_atoms_Å": -2.43, "nearest_neighbours_Å": {"Cu": [2.52, 2.58, 2.58, 2.58, 2.58, 2.59, 2.59, 2.59, 2.59, 2.59, 2.59, 2.59]}, "bader_charge_e": -0.55, "largest_move_of_a_film_atom_Å": 0.09, "it_and_its_neighbours_Å": "Ir 0.00 0.00 -2.43; Cu 0.00 0.00 0.09; Cu 0.86 -2.43 -2.46; Cu -0.86 2.43 -2.46; Cu 1.29 1.82 -3.73; Cu -1.29 -1.82 -3.73; Cu -1.28 -1.82 -1.11; Cu 1.28 1.82 -1.11; Cu 2.15 -0.61 -1.11; Cu 2.15 -0.61 -3.74; Cu 0.00 0.00 -5.02; Cu -2.15 0.61 -1.11; Cu -2.15 0.61 -3.74"}}, {"site_under_the_outermost_atoms_Å": 3.7, "the_guest_lies": "in the site", "formation_energy_eV": {"rev-vdW-DF2": 0.23, "RPBE": 0.19, "BEEF-vdW": 0.19, "r²SCAN+rVV10": 0.18, "range": "0.05 eV, 25% of their mean size", "signs": "agree"}, "in_rev-vdW-DF2": {"move_off_the_site_Å": 0.01, "height_over_the_clean_face's_outermost_atoms_Å": -3.73, "nearest_neighbours_Å": {"Cu": [2.57, 2.57, 2.58, 2.58, 2.58, 2.58, 2.58, 2.58, 2.58, 2.58, 2.59, 2.61]}, "bader_charge_e": -0.56, "largest_move_of_a_film_atom_Å": 0.05, "it_and_its_neighbours_Å": "Ir 0.00 0.00 -3.73; Cu -0.86 2.43 -3.72; Cu 0.86 -2.43 -3.72; Cu -1.29 -1.82 -5.02; Cu 1.29 1.82 -5.02; Cu -2.15 0.61 -5.02; Cu 2.15 -0.61 -5.02; Cu 1.29 1.82 -2.43; Cu -1.29 -1.82 -2.43; Cu -2.15 0.60 -2.43; Cu 2.15 -0.61 -2.43; Cu 0.00 0.00 -6.31; Cu 0.00 0.00 -1.12"}}], "run_times": ["rev-vdW-DF2 single points on a crystal at several volumes in VASP, 2 runs (1 atoms): 359 to 406 s each on 16 vCPUs (AMD EPYC).", "RPBE single points on a crystal at several volumes in VASP, 2 runs (1 atoms): 24 to 35 s each on 16 vCPUs (AMD EPYC).", "BEEF-vdW single points on a crystal at several volumes in VASP, 2 runs (1 atoms): 226 to 333 s each on 16 vCPUs (AMD EPYC, Intel Xeon).", "r²SCAN+rVV10 single points on a crystal at several volumes in VASP, 2 runs (1 atoms): 80 to 81 s each on 16 vCPUs (AMD EPYC).", "a search with the learned potential PET-MAD, 5 runs (54 atoms): 49 to 74 s each on 16 vCPUs (AMD EPYC).", "rev-vdW-DF2 relaxation of a slab in VASP, with the learned potential PET-MAD choosing the steps, 6 runs (54 atoms): 456 to 877 s each on 16 vCPUs (AMD EPYC, Intel Xeon).", "rev-vdW-DF2 single point on a slab in VASP, with Bader's charges by critic2, 5 runs (54 atoms): 889 to 1,360 s each on 16 vCPUs (AMD EPYC).", "RPBE, BEEF-vdW and r²SCAN+rVV10 single points on a slab in VASP, 5 runs (54 atoms): 4,785 to 7,197 s each on 16 vCPUs (AMD EPYC, Intel Xeon).", "rev-vdW-DF2 test for spin in VASP, 5 runs (54 atoms): 1,218 to 1,689 s each on 16 vCPUs (AMD EPYC, Intel Xeon)."]}